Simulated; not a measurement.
{"material": "amorphous Si₇₁C₂₃O₆ at 2.424 g/cm³", "nominal_atomic_percent": {"C": 23.0, "O": 6.0, "Si": 71.0}, "how_its_cells_were_made": "Learned potentials (NEPs) cooled 6 melts of about 100 atoms (starting temperature 3100 to 3600 K) at 6.8 to 120 K/ps, at the stated density. Of several coolings of each, the amorphous one of lowest energy was annealed by the learned potential PET-MAD. The amorphous ones were 6 from the NEP fitted to PBEsol. VASP, in r²SCAN+rVV10 without spin, then relaxed each glass's atoms at 0 K. Springs hindered gas molecules from forming while it was hot, and O from bonding to C or H. The density is an input. So fast a quench leaves far more dangling bonds than a real film has, and the composition may really crystallise or unmix.", "cell": "Number 5 of 6. One cell's values scatter about the glass's.", "atoms_in_the_cell": {"C": 23, "O": 6, "Si": 71}, "structure": {"method": "A learned potential's quench, last relaxed in r²SCAN+rVV10 by our DFT code.", "cubic_cell_side_angstrom": 11.747, "positions_angstrom": {"C": [[1.73, 5.98, 3.2], [0.33, 5.48, 0.89], [3.49, 5.22, 0.68], [4.97, 2.74, 2.01], [2.8, 4.14, 7.4], [2.77, 1.8, 5.89], [10.59, 8.44, 1.2], [3.58, 4.36, 4.23], [2.87, 2.32, 11.18], [8.27, 0.3, 11.49], [1.77, 2.92, 2.1], [4.79, 6.53, 7.54], [10.2, 5.08, 10.38], [0.8, 3.79, 4.97], [0.85, 2.17, 8.71], [1.94, 8.0, 0.89], [11.54, 4.97, 7.5], [9.23, 3.53, 7.86], [5.62, 1.36, 11.05], [3.94, 1.24, 8.52], [2.05, 7.16, 7.76], [4.65, 4.15, 9.64], [1.59, 4.92, 9.97]], "O": [[5.58, 3.94, 6.78], [0.17, 2.87, 11.48], [9.78, 4.86, 5.34], [0.09, 7.38, 10.58], [0.6, 9.9, 11.07], [10.75, 3.31, 2.16]], "Si": [[1.97, 6.25, 1.37], [7.21, 8.86, 5.79], [4.93, 1.05, 2.97], [11.2, 3.06, 7.67], [11.4, 5.15, 5.61], [3.38, 5.36, 10.51], [5.21, 4.2, 3.32], [9.92, 5.23, 8.52], [3.69, 7.35, 8.93], [9.86, 11.04, 8.29], [2.97, 11.46, 9.2], [8.34, 11.57, 5.02], [0.79, 8.51, 7.32], [9.0, 5.61, 0.19], [3.43, 7.23, 6.38], [0.13, 5.74, 10.83], [6.81, 6.34, 11.46], [1.7, 10.14, 5.81], [4.34, 2.28, 10.03], [6.77, 11.33, 3.21], [2.56, 2.24, 7.71], [3.26, 6.25, 4.26], [5.14, 5.95, 1.52], [3.32, 11.39, 1.77], [1.57, 1.03, 2.71], [0.28, 3.64, 1.21], [8.58, 7.18, 8.21], [1.03, 8.98, 3.85], [4.32, 9.66, 8.51], [2.51, 0.46, 11.42], [7.12, 0.8, 10.08], [4.53, 4.67, 7.83], [11.56, 2.23, 5.5], [0.17, 6.75, 3.88], [9.1, 9.13, 0.17], [7.67, 8.21, 10.24], [6.47, 10.22, 9.39], [7.4, 10.98, 7.16], [1.82, 4.16, 3.46], [7.99, 2.94, 9.19], [6.56, 4.63, 5.61], [9.65, 11.07, 10.69], [5.21, 11.27, 11.54], [8.72, 3.74, 6.0], [10.81, 9.61, 2.76], [10.15, 8.85, 7.25], [9.4, 9.45, 4.93], [6.59, 6.8, 6.81], [8.46, 1.88, 0.71], [9.4, 1.87, 4.73], [2.61, 3.63, 5.65], [10.66, 6.53, 1.72], [0.43, 8.46, 0.05], [2.73, 9.02, 2.15], [3.32, 3.27, 1.06], [5.46, 0.82, 7.29], [1.35, 3.06, 10.32], [0.5, 0.3, 8.95], [4.57, 7.77, 2.96], [5.59, 9.46, 4.26], [7.39, 10.76, 0.91], [6.23, 2.65, 0.53], [9.89, 1.91, 2.47], [9.29, 3.53, 11.03], [1.48, 0.7, 5.11], [6.36, 4.29, 10.42], [4.44, 1.17, 5.32], [1.51, 5.33, 8.13], [11.3, 0.09, 1.93], [0.15, 11.49, 11.32], [3.96, 9.53, 6.08]]}}, "density": {"method": "It's an input.", "g_per_cm3": 2.42}, "pressure": {"method": "The static pressure at that density, in r²SCAN+rVV10 by our DFT code.", "known_error": "It was within 1.5 GPa of VASP's in 19 films. It depends on the quench, and isn't a prediction of a deposited film's stress.", "gpa": -3.9}, "thermal_conductivity": {"method": "Calculated by the harmonic theory of Allen and Feldman, in r²SCAN+rVV10 without spin, by our plane-wave PAW DFT code. That relaxed the cell's atoms again at its volume, to 0.003 eV/Å, and found its force constants by perturbation theory, at 500 eV and the k-point (¼, ¼, ¼). They were interpolated to 4×4×4 wavevectors. The long-ranged forces of the Born charges are left out in this cell, where the filled and empty levels at that k-point, which may be a defect's, lie within 0.5 eV, and the levels there are smeared by 0.05 eV. A mode's diffusivity sums its couplings to the others by the heat flux, and we gave that sum's delta function a Gaussian's standard deviation of 1.3 meV, which is four spacings of the lower half of the modes. The modes have Bose–Einstein statistics, and the structure is frozen at every temperature. Anharmonicity, the long free paths of sound waves, any electrons' heat and a film's interfaces are left out.", "known_error": "It failed its check, and can read far too low. For 17 films of silicon nitride, silicon and carbon at room temperature, it gave a median 0.7 of the measured value, and 0.4 to 1.0 for eight in ten. It told them apart no better than one constant does. Hydrogenated silicon came out at a third of the measured value, and a bulk diamond-like carbon at under a tenth. Three carbon films read 0.8 to 1.5 at room temperature, and 0.4 to 0.9 at 100 K.", "cautions": ["Some of these results are doubtful; see the notes after them."], "at_300_k_w_per_m_k": 0.774, "along_x_y_and_z_at_300_k_w_per_m_k": [0.739, 0.763, 0.821], "by_temperature_w_per_m_k": {"100 K": 0.406, "150 K": 0.572, "200 K": 0.672, "250 K": 0.734, "300 K": 0.774, "400 K": 0.82, "500 K": 0.844, "600 K": 0.857}, "notes_on_the_results": {"cautions": ["In this cell, halving or doubling the Gaussian changes the value at 100 K by 15%."]}}, "run_times": ["r²SCAN+rVV10 relaxation, perturbation theory and Allen–Feldman sums in our DFT code (100 atoms): 596 s on 16 vCPUs (AMD EPYC)."]}